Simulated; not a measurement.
{"material": "Ga0.75Sc0.25N with Y on 2.08% of the cation sites, stress-free", "series": ["Wurtzites with 1 Y on cation sites, in a cell of 48 formula units, stress-free: the host changes", "Ga0.75Sc0.25N with 1 X on cation sites, in a cell of 48 formula units, stress-free: the element X changes", "Ga0.75Sc0.25N with n Y on cation sites, in a cell of 48 formula units, stress-free: the number n changes"], "method": "Plane-wave PAW DFT in our DFT code, with static nuclei, in a neutral periodic cell of 48 formula units, Ga35Sc12YN48. Structures were searched with the learned potential PET-MAD, which also proposed the steps, and relaxed on r²SCAN+rVV10's forces at the k-point (¼, ¼, ¼). Values in r²SCAN, PBEsol and LDA are each relaxed again in that functional, on its own lattice, and HSE06's are single points on the r²SCAN+rVV10 structures. Energies, gaps and charges are taken on four k-points that include Γ, after a search for lower electronic states, which also tries spin in the main method, and in the others if the gap is narrow. A gap is between the last filled and the first empty level there, a defect's included. The smooth cutoff is centred at 570 eV, or 510 eV in HSE06. The cell's size and c/a are free, and it keeps its hexagonal shape. The cations are in one fixed quasi-random arrangement. Coordinations are Hoppe's effective ones, with their weighted bond lengths. The dopants' and vacancies' sites aren't searched again in the reversed state, so it can differ in energy. Uniform reversal is a climbing elastic band on which the columns of atoms along c are held in step. The atoms are otherwise free. A barrier is its top over the starting state. That top wasn't tested for a second unstable direction, so a lower way may lie beside it. The polarisation is half the charge that a reversal moves along c, by Berry phases. Those phases, and the images' and the reversed state's energies, are at (¼, ¼, ¼). The steepest slope is the field along c at which the band's own path would run downhill throughout. Nothing is relaxed in a field, so it only estimates the intrinsic coercive field. Real films switch by nuclei and moving walls, at lower fields. The free path holds no atoms, and its barrier depends on the cell's size. It was searched with PET-MAD, on which its way between the saddles rests. The other methods have only the saddle that is highest in the main one.", "known_errors": ["The checks against measurements give mean differences, for r²SCAN+rVV10 unless another method is named. Our marks were set beforehand. A value's is in brackets, and changes between compositions or stresses have to be within 50% of their size, with 80% going the right way.", "The polarisation, against the remanent one of AlScN, AlBN, AlYN, AlGdN, GaScN and ZnMgO films: 7% off on 15 values (mark 10%); the changes are 37% off; 6 of 6 go the right way. This met our marks.", "The steepest slope of a uniform reversal's energy against its polarisation, in stress-free cells, against alloy films' coercive fields: 4.0 times as large on 9 values (mark 50%). This missed our marks. In clamped AlScN it's 6 times. Films switch by nuclei and moving walls.", "That slope's relative changes, against those of coercive fields: the changes are 39% off; 12 of 14 go the right way. This met our marks.", "Barriers have no measured values. Other dopants weren't checked, nor the effects of vacancies.", "VASP's r²SCAN+rVV10 differs by 1% on 6 barriers (of 228 meV per formula unit on average).", "In undoped crystals, on 24 barriers (of 409 meV per formula unit on average), the differences from the RPA are 3% for r²SCAN+rVV10, 4% for r²SCAN, 8% for PBEsol, 4% for LDA and 2% for HSE06.", "The free path is searched twice, the second time harder, and the lower sound one is kept. ", "Our DFT code warns that the Berry phases' mesh is coarse, but 2×2×4 k-points changed 7 polarisations by 0.2% at most.", "Another quasi-random arrangement of the dopants changed 12 uniform barriers by 4% on average, and 19 meV per formula unit at most."], "starting_state": {"r²SCAN+rVV10": {"a_A": 3.28, "c_A": 5.202, "c_over_a": 1.586, "mean_u": 0.3842, "least_and_most_buckling_of_a_column_A": [0.47, 0.66], "volume_per_cation_site_A3": 24.23, "by_element": {"Ga": {"coordination": 4.0, "bond_A": 1.957, "bader_charge_e": 1.65}, "Sc": {"coordination": 4.0, "bond_A": 2.077, "bader_charge_e": 1.89}, "Y": {"coordination": 4.0, "bond_A": 2.197, "bader_charge_e": 1.97}, "N": {"coordination": 3.9, "bond_A": 1.983, "bader_charge_e": -1.71}}}, "gap_eV": {"r²SCAN+rVV10": 2.8, "HSE06": 3.62}}, "uniform_reversal": {"by the layered hexagonal structure": {"motion": "Each buckled layer flattens, and buckles the other way.", "barrier_meV_per_formula_unit": {"r²SCAN+rVV10": 257.9, "r²SCAN": 268.5, "PBEsol": 237.2, "LDA": 240.7, "HSE06": 265.8}, "polarisation_uC_per_cm2": {"r²SCAN+rVV10": 119.9, "r²SCAN": 119.7, "PBEsol": 119.9, "LDA": 122.1}, "steepest_slope_as_a_field_there_and_back_MV_per_cm": {"r²SCAN+rVV10": [24.8, 24.5], "r²SCAN": [25.9, 25.7], "PBEsol": [22.8, 22.8], "LDA": [23.4, 23.3]}, "reversed_state's_energy_meV_per_formula_unit": {"r²SCAN+rVV10": 4.7, "r²SCAN": 4.4, "PBEsol": 3.8, "LDA": 4.3}, "r²SCAN+rVV10": {"anions'_mean_travel_against_the_cations_A": 1.209, "effective_charge_of_an_anion_over_that_travel_e": -3.0, "images": {"charge_switched_uC_per_cm2": [0.0, 6.7, 16.4, 30.3, 51.4, 82.0, 120.6, 159.1, 189.1, 209.9, 223.7, 233.3, 239.7], "energy_meV_per_formula_unit": [0.0, 11.2, 44.4, 96.3, 162.2, 227.7, 257.7, 227.8, 163.8, 99.0, 48.3, 15.6, 4.7], "largest_force_left_eV_per_A": 0.02}}, "top": {"r²SCAN+rVV10": {"a_A": 3.43, "c_A": 4.573, "c_over_a": 1.333, "mean_u": 0.5009, "least_and_most_buckling_of_a_column_A": [-0.01, 0.0], "volume_per_cation_site_A3": 23.3, "by_element": {"Ga": {"coordination": 3.9, "bond_A": 1.99, "bader_charge_e": 1.68}, "Sc": {"coordination": 4.6, "bond_A": 2.119, "bader_charge_e": 1.9}, "Y": {"coordination": 4.7, "bond_A": 2.223, "bader_charge_e": 1.97}, "N": {"coordination": 4.1, "bond_A": 2.023, "bader_charge_e": -1.74}}}, "gap_eV": {"r²SCAN+rVV10": 1.95, "HSE06": 2.71}}}}, "lowest_free_path_found": {"search": "PET-MAD relaxed 10 paths, towards 1 reversed state. The one that was kept, by its r²SCAN+rVV10 top, began as the route by the layered hexagonal structure, taken by single columns. It has 19 high summits in PET-MAD, of which r²SCAN+rVV10 refined 2.", "barrier_meV_per_formula_unit": {"r²SCAN+rVV10": 93.0, "r²SCAN": 88.8, "PBEsol": 87.1, "LDA": 92.2, "HSE06": 86.1}, "r²SCAN+rVV10": {"barrier_eV_per_cell": 4.46, "barrier_over_the_lowest_uniform_one": 0.36, "columns_at_the_top": {"under a fifth of the way": 15, "on their way": 1, "over four fifths of the way": 8}}, "top": {"r²SCAN+rVV10": {"a_A": 3.303, "c_A": 5.216, "c_over_a": 1.579, "mean_u": 0.4677, "least_and_most_buckling_of_a_column_A": [-0.65, 0.67], "volume_per_cation_site_A3": 24.64, "by_element": {"Ga": {"coordination": 3.9, "bond_A": 1.953, "bader_charge_e": 1.65}, "Sc": {"coordination": 4.0, "bond_A": 2.078, "bader_charge_e": 1.9}, "Y": {"coordination": 4.0, "bond_A": 2.205, "bader_charge_e": 1.98}, "N": {"coordination": 3.8, "bond_A": 1.98, "bader_charge_e": -1.72}}}, "gap_eV": {"r²SCAN+rVV10": 2.44, "HSE06": 3.23}}}, "changes": {"from": "GaN with Sc on 25% of the cation sites, stress-free", "the barrier to uniform reversal by the layered hexagonal structure, in meV per formula unit": {"r²SCAN+rVV10": -10.3, "r²SCAN": -10.3, "PBEsol": -11.1, "LDA": -11.4, "HSE06": -10.3, "methods_agree_on_the_sign": "yes"}, "the barrier on the lowest free path found, in meV per formula unit": {"r²SCAN+rVV10": -2.4, "r²SCAN": -1.9, "PBEsol": -1.6, "LDA": -2.2, "HSE06": -2.0, "methods_agree_on_the_sign": "too close to tell"}, "the polarisation that reverses by the layered hexagonal structure, in μC/cm²": {"r²SCAN+rVV10": -1.5, "r²SCAN": -1.4, "PBEsol": -1.6, "LDA": -1.6, "methods_agree_on_the_sign": "yes"}}, "r²SCAN+rVV10_structure_at_the_top_by_the_layered_hexagonal_structure": {"cell_A": [[10.291, 0.0, 0.0], [0.0, 11.883, 0.0], [0.0, 0.0, 9.146]], "fractional_positions": {"Ga": "0.9968 0.0055 0.9687; 0.1612 0.2515 0.9657; 0.0009 0.1637 0.2234; 0.1690 0.4055 0.2205; 0.9960 0.0003 0.4727; 0.1602 0.2479 0.4750; 0.9940 0.1687 0.7184; 0.1583 0.4165 0.7190; 0.9980 0.4948 0.9704; 0.1646 0.9246 0.2192; 0.9958 0.4935 0.4717; 0.1646 0.7535 0.4743; 0.9954 0.6653 0.7201; 0.1607 0.9206 0.7203; 0.3326 0.1694 0.2205; 0.4978 0.4125 0.2230; 0.5057 0.2484 0.4754; 0.3318 0.4983 0.9674; 0.5040 0.7456 0.9663; 0.5017 0.9211 0.2186; 0.5047 0.7523 0.4741; 0.5050 0.9159 0.7227; 0.8370 0.2506 0.9704; 0.6674 0.1628 0.2200; 0.6698 0.9996 0.4733; 0.8317 0.2462 0.4722; 0.6722 0.1652 0.7250; 0.8352 0.4172 0.7204; 0.6690 0.5034 0.9738; 0.8335 0.7499 0.9702; 0.8342 0.9240 0.2231; 0.6698 0.4989 0.4685; 0.8320 0.7540 0.4727; 0.6761 0.6698 0.7182; 0.8364 0.9176 0.7196", "Sc": "0.1614 0.7548 0.9622; 0.3311 0.0001 0.9697; 0.5045 0.2535 0.9745; 0.3346 0.9982 0.4702; 0.3301 0.1717 0.7196; 0.5085 0.4197 0.7201; 0.3367 0.6685 0.2194; 0.3281 0.4929 0.4694; 0.3350 0.6688 0.7176; 0.6729 0.9958 0.9692; 0.8306 0.4059 0.2223; 0.6628 0.6710 0.2240", "Y": "0.9999 0.6650 0.2261", "N": "0.9997 0.0022 0.2217; 0.1666 0.2433 0.2218; 0.9978 0.1639 0.4712; 0.1536 0.4090 0.4727; 0.9975 0.0046 0.7203; 0.1516 0.2542 0.7201; 0.9980 0.1694 0.9714; 0.1660 0.4166 0.9679; 0.0082 0.4811 0.2208; 0.1753 0.7657 0.2148; 0.0001 0.6636 0.4807; 0.1560 0.9152 0.4724; 0.9972 0.5003 0.7217; 0.1574 0.7555 0.7238; 0.9902 0.6593 0.9653; 0.1554 0.9264 0.9682; 0.3346 0.0050 0.2222; 0.5008 0.2470 0.2221; 0.3336 0.1756 0.4761; 0.5099 0.4119 0.4757; 0.3337 0.9936 0.7198; 0.5120 0.2463 0.7278; 0.3253 0.1740 0.9651; 0.5012 0.4269 0.9680; 0.3315 0.4880 0.2249; 0.4989 0.7627 0.2234; 0.3327 0.6733 0.4713; 0.5109 0.9145 0.4734; 0.3239 0.4948 0.7134; 0.5138 0.7523 0.7181; 0.3387 0.6627 0.9679; 0.5006 0.9058 0.9687; 0.6663 0.0011 0.2209; 0.8335 0.2354 0.2275; 0.6667 0.1633 0.4720; 0.8310 0.4135 0.4723; 0.6704 0.0003 0.7225; 0.8322 0.2516 0.7161; 0.6794 0.1691 0.9735; 0.8320 0.4143 0.9711; 0.6564 0.4950 0.2207; 0.8255 0.7665 0.2280; 0.6683 0.6648 0.4715; 0.8332 0.9190 0.4749; 0.6810 0.5085 0.7227; 0.8361 0.7539 0.7152; 0.6705 0.6678 0.9717; 0.8447 0.9110 0.9686"}}, "run_times": ["one route's r²SCAN+rVV10 relaxations and elastic bands in our DFT code, with starts and steps from PET-MAD (96 atoms): 1,480 s on 8 vCPUs (Intel Xeon).", "a search for paths with PET-MAD, and its r²SCAN+rVV10 saddles in our DFT code, 2 runs (96 atoms): 1,978 to 3,837 s each on 16 vCPUs (Intel Xeon).", "r²SCAN+rVV10 single points in our DFT code, with a search for lower electronic states and Bader charges (96 atoms): 1,112 s on 8 vCPUs (Intel Xeon).", "the phases, bands and saddle relaxed again in r²SCAN, in our DFT code, with steps from PET-MAD (96 atoms): 739 s on 8 vCPUs (Intel Xeon).", "r²SCAN single points in our DFT code, with a search for lower electronic states (96 atoms): 726 s on 8 vCPUs (Intel Xeon).", "the phases, bands and saddle relaxed again in PBEsol, in our DFT code, with steps from PET-MAD (96 atoms): 516 s on 8 vCPUs (Intel Xeon).", "PBEsol single points in our DFT code, with a search for lower electronic states (96 atoms): 130 s on 8 vCPUs (Intel Xeon).", "the phases, bands and saddle relaxed again in LDA, in our DFT code, with steps from PET-MAD (96 atoms): 543 s on 8 vCPUs (Intel Xeon).", "LDA single points in our DFT code, with a search for lower electronic states (96 atoms): 161 s on 8 vCPUs (Intel Xeon).", "HSE06 single points in our DFT code, with a search for lower electronic states (96 atoms): 2,367 s on 16 vCPUs (Intel Xeon).", "r²SCAN+rVV10 single points in our DFT code, with a search for lower electronic states and Berry phases (96 atoms): 1,567 s on 8 vCPUs (Intel Xeon).", "r²SCAN single points in our DFT code, with a search for lower electronic states and Berry phases (96 atoms): 887 s on 8 vCPUs (Intel Xeon).", "PBEsol single points in our DFT code, with a search for lower electronic states and Berry phases (96 atoms): 208 s on 8 vCPUs (Intel Xeon).", "LDA single points in our DFT code, with a search for lower electronic states and Berry phases (96 atoms): 138 s on 8 vCPUs (AMD EPYC)."]}